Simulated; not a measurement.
{"formula": "Sm2ZrS5", "space_group": "Pnma", "property": "elastic stiffness", "method": {"name": "r²SCAN, from the stresses under strains of about 1% with the atoms relaxed, at 0 K", "program": "our DFT code", "known_error": "In our tests of r²SCAN on semiconductors and insulators without moments, the bulk modulus was typically 6% from the measured one (167 crystals), and the shear modulus 4%, mostly too high (57)."}, "notes": ["The constants are the independent ones, in Voigt's notation, with x along a and y in the plane of a and b.", "The first three moduli are a polycrystal's, as Hill's means of Reuss's and Voigt's bounds, and they give the sound speeds and the Debye temperature. The hydrostatic bulk modulus is a single crystal's, in the limit of zero pressure. The minimum conductivity is Cahill's estimate of what vibrations alone would carry in the same solid fully disordered, at high temperature, and isn't the crystal's.", "An elastically stable crystal can still have unstable vibrations.", "With 4f held in the core, any softening from those electrons' order or their response to a strain is left out. In our tests on 19 such crystals of trivalent lanthanides, eight of them elements, the bulk modulus was typically 4% from the measured one.", "The remaining notes are on the crystal's structure and ground state.", "Sm is calculated as trivalent, with its 4f electrons held in the core, so their moment and levels are left out. Its PAW file is pslibrary's, regenerated with an added f projector that was set by agreement with VASP.", "Sm's empty 4f level may really lie below the conduction band, and narrow the gap.", "The gap in r²SCAN is typically 20 to 30% too narrow, by our tests."], "structure": {"cell": {"a": 11.648, "b": 7.893, "c": 7.342}, "sites": [["Sm", "8d", 0.1775, 0.0017, 0.0277], ["Zr", "4c", 0.4929, 0.25, 0.0761], ["S", "4c", 0.207, 0.25, 0.315], ["S", "4c", 0.3171, 0.25, 0.8368], ["S", "4c", 0.4962, 0.25, 0.4462], ["S", "8d", 0.09, 0.036, 0.6622]], "relaxed_in": "r²SCAN", "starting_structure": "a calculated one from the Materials Project"}, "values": {"bulk_modulus_GPa": 87.9, "shear_modulus_GPa": 46.7, "young_modulus_GPa": 119, "poisson_ratio": 0.27, "elastically_stable": true, "elastic_constants_GPa": {"C11": 122, "C12": 70.1, "C13": 48.8, "C22": 171, "C23": 63.3, "C33": 147, "C44": 54.9, "C55": 44.3, "C66": 51.3}, "density_g_per_cm3": 5.43, "hydrostatic_bulk_modulus_GPa": 86.5, "bulk_modulus_bounds_GPa": [86.5, 89.4], "shear_modulus_bounds_GPa": [46.1, 47.3], "universal_anisotropy_index": 0.16, "bulk_over_shear_modulus": 1.88, "young_moduli_along_x_y_z_GPa": [89.4, 121, 118], "linear_compressibilities_along_x_y_z_per_TPa": [5.29, 2.15, 4.12], "longitudinal_sound_speed_km_per_s": 5.26, "transverse_sound_speed_km_per_s": 2.93, "mean_sound_speed_km_per_s": 3.26, "debye_temperature_K": 352, "minimum_lattice_thermal_conductivity_W_per_m_K": 0.81}, "ground_state": {"method": "r²SCAN", "program": "our DFT code", "energy_above_hull_meV_per_atom": 0, "magnetic_order_without_4f_moments": "none"}, "run_times": {"this_property": ["Our DFT code, r²SCAN relaxation in a fixed cell for the elastic constants, 7 runs (32 atoms, 36 k-points): from 23 s (3 steps) to 47 s (5 steps) on 16 vCPUs (AMD EPYC), summing to 3.7 min."]}}